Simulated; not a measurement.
{"formula": "KAc2US6", "space_group": "R3", "property": "refractive index and optical absorption", "method": {"name": "r²SCAN+rVV10 by independent particles, moved to HSE06's gap, without excitons, local fields, phonons or spin–orbit coupling", "program": "dft", "known_error": "We have no test on magnets, and in our tests on 54 other crystals with direct gaps over 1.2 eV, it missed the refractive index measured below the gap by 3% on average."}, "notes": ["In a magnet one shift for all transitions is crude, and those within an ion's own shell, which colour many such crystals, are missing. With uranium, spin–orbit coupling could lower the edge by anything from almost nothing to about 1.2 eV, and no value from this spectrum is corrected for that. If p, d or f levels of uranium form a band edge, spin–orbit coupling mixes them, which can brighten a weak or forbidden transition, though not one that parity forbids, and can shrink the spread between polarisations. r²SCAN+rVV10 misplaces the f levels of uranium, so the transitions from or to them are unreliable.", "Spin–orbit coupling, which is left out, splits a partly filled f shell, and may change the gap and this spectrum markedly.", "The onsets share the error of HSE06's gap. We have no test on such magnets, and in our tests on four magnetic dioxides of actinides HSE06 missed the measured gap by 0.3 eV on average.", "Coordinates of k are in the reciprocal axes of the conventional cell.", "The remaining notes are on the crystal's structure and ground state.", "A partly filled 5f shell has several states in r²SCAN, and a calculation can end in one that is up to 0.1 eV per atom above the lowest, with another gap and another ranking of the magnetic orders.", "The ground state's moments on uranium are the spins alone, without the orbital moments that spin–orbit coupling brings. The real moments on uranium, and their order, may be quite different, or they may vanish.", "r²SCAN puts the filled 5f levels of uranium too high and the empty ones too low, so the real gap may be much wider than r²SCAN's.", "With spin–orbit coupling a gap in r²SCAN+rVV10 is usually too narrow, so it needn't be nearer the real one than the gap without.", "r²SCAN+rVV10 can choose the wrong magnetic order, or give one to a crystal that really has none."], "caution": "Some of these results are doubtful; see the notes after them.", "values": {"refractive_index_at_long_wavelengths": 2.2, "electronic_permittivity": 4.84, "refractive_index_at_589_nm": 2.31, "refractive_index_at_589_nm_by_polarisation": {"across c": 2.31, "along c": 2.29}, "birefringence_at_long_wavelengths": 0.026, "birefringence_at_589_nm": 0.027, "abbe_number": 14, "onset_of_direct_absorption_at_1_per_μm_eV": 3.42, "onset_above_band_gap_eV": 0.61, "onset_of_direct_absorption_at_10_per_μm_eV": 3.6, "direct_absorption_at_589_nm_per_μm": 0, "efficiency_of_an_ideal_solar_cell_0.5_μm_thick_by_direct_absorption_percent": 2.6}, "structure": {"cell": {"a": 7.425, "c": 18.901}, "sites": [["K", "3a", 0, 0, 0], ["Ac", "3a", 0, 0, 0.214], ["Ac", "3a", 0, 0, 0.7282], ["U", "3a", 0, 0, 0.5191], ["S", "9b", 0.0498, 0.3428, 0.1143], ["S", "9b", 0.0681, 0.6766, 0.2745]], "relaxed_in": "r²SCAN+rVV10", "starting_structure": "a calculated one from the Alexandria database"}, "ground_state": {"method": "r²SCAN+rVV10", "program": "dft", "energy_above_hull_meV_per_atom": 111, "magnetic_order": "ferromagnetic", "kind_of_order_is_decided_in_this_method": false}, "notes_on_the_results": {"notes": ["Every transition is moved up by 1.37 eV, which makes the least direct gap 2.82 eV, as in HSE06. That is also its band gap, to within 0.02 eV.", "The transition across r²SCAN+rVV10's least direct gap, at the zone-boundary point k = (0, 0, 1.5), is forbidden or nearly so: its Kane energy 2|p|²/m is under 0.01 eV. The first transition at that point whose mean Kane energy is 1 eV or more lies 2.62 eV higher.", "Direct absorption that is under 1 per μm, but can still matter in a thick piece, begins at the least direct gap of 2.82 eV.", "Some polarisation reaches 1 per μm at 2.84 eV, but from 2.88 to 3.22 eV none does, and only at 3.43 eV do they all. By axis, it is first reached at 3.43 eV across c and 2.84 eV along c. In between, the strongest absorption falls back to 0.00 per μm, at 3.12 eV.", "Up to 10 eV, the mean ε₂, smoothed by 0.1 eV, has peaks of 3.6 at 4.0 eV and 6.3 at 6.5 eV.", "Sunlight (AM1.5G) offers 3.1 mA/cm² above the band gap of 2.80 eV, of which a film 500 nm thick on a mirror, with no reflection at its front, absorbs 1.1. With only the radiative loss of a perfect absorber with that gap, a film's efficiency would be 2.6%.", "A weaker band lies below the main absorption, and the onset at 1 per μm may be either's.", "The remaining notes are on the crystal's structure and ground state.", "The magnetic order is undecided, since the lowest states are too close to rank with confidence. The spins lie 7.4 Å or more apart and hardly couple, so they would be paramagnetic at all but the lowest temperatures."]}, "run_times": {"this_property": ["HSE06 single point with band energies, 2 runs (10 atoms, 3×3×3 k-mesh, bands at 4 k-points, spin-polarised): 4.0 to 5.6 min each on 16 vCPUs.", "PBEsol+U single point, 2 runs (10 atoms, 2×2×2 k-mesh, spin-polarised): 16 to 19 s each on 4 vCPUs (Intel Xeon).", "PBEsol+U search for the lowest filling of the orbitals (10 atoms, 2×2×2 k-mesh, spin-polarised, light settings): 3.8 min on 4 vCPUs (Intel Xeon).", "r²SCAN+rVV10 single point with independent-particle optics, 2 runs (10 atoms, 128 k-points, spin-polarised): 2.5 min (1 k-point for the optics, 53 empty bands) and 5.8 min (90 empty bands, k·p interpolation between the k-points) on 16 vCPUs (Intel Xeon).", "Together these used 5.1 vCPU-hours."]}}